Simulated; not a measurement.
{"material": "Pnma TiSi(210) on Fm-3m HfC(100)", "family": "joints between two conductors", "design": {"substrate": "HfC", "film": "TiSi", "fit": 1}, "method": "One abrupt interface between two stoichiometric slabs in vacuum, at 0 K, with the film strained to the substrate. Indices are on the axes of each space group's standard setting. Each crystal was relaxed beforehand in r²SCAN+rVV10 in VASP. The learned potential PET-MAD ranked its faces and endings, and with D3 chose the arrangement, and but for magnetic metals and some other magnets set the film's thinning and inner displacements and each slab's far face, which DFT holds as they are. r²SCAN+rVV10 in our DFT code (PAW, 480 eV, dipole correction) relaxed up to 6 Å on each side of the interface, and the same atoms of each slab alone, for up to three pairs of endings. The values are those of the pair with the highest work of separation less the cost of its two cuts, which is the potential's less what the bare slabs gain in DFT.", "check_against_measurements": {"summary": "The works were compared with published values for 30 pairs. The 6 pairs of solid elements, whose values rest on estimated surface energies, were 0.27 J/m² off (root mean square), but the 24 of a metal on a carbide, nitride or boride, mostly measured as liquid drops and then raised by 28% (the median by which the solid metals' calculated surface energies exceed their liquids' measured surface tensions), were 1.3 J/m² too high on average, and their differences hardly beat predicting none (1.15 against 1.26 J/m²). The work functions of 41 faces, nearly all of elements, were 0.31 eV off, and 0.11 eV too low on average. Works between other compounds, and the distance, are unchecked. About a fifth of the library was added after this comparison: most of its magnets, ordered alloys and semimetals, every crystal of over 24 atoms, and those with Pr, Nd or a noble gas.", "properties": {"work of separation": {"bar": "missed, with an error in a change of 1.18 J/m², against a bar of 0.45 and 1.44 for predicting no change", "least_change_taken_as_resolved": "1.45 J/m²"}, "contact potential": {"bar": "missed, with an error in a change of 0.41 eV, against a bar of 0.30 and 0.82 for predicting no change", "least_change_taken_as_resolved": "0.45 eV"}}}, "warnings": ["Nothing tests how far the two crystals would react in time, or whether this interface could be grown. Other faces, endings or oxygen contents can give very different values."], "caution": "Some of these results are doubtful; see the notes after them.", "substrate": {"formula": "HfC", "space_group": "Fm-3m", "lattice_lengths_A": [4.632, 4.632, 4.632], "face": "(100)", "cells_in_the_ending": 1, "outer_planes_before_relaxing": "HfC, HfC at 2.3 Å", "on_the_relaxed_bare_face": "each element's outermost atom lies at a depth of 0.0 Å for C and 0.1 Å for Hf", "bare_work_function_eV": 4.18}, "film": {"formula": "TiSi", "space_group": "Pnma", "lattice_lengths_A": [6.5, 3.627, 4.988], "face": "(210)", "cells_in_the_ending": 1, "outer_planes_before_relaxing": "Ti₂Si₂, Ti₂Si₂ at 0.7 Å, Ti₂Si₂ at 2.5 Å", "on_the_relaxed_bare_face": "each element's outermost atom lies at a depth of 0.0 Å for Si and 0.4 Å for Ti", "note": "The lattice lengths are the unstrained crystal's, and the bare levels the strained film's.", "bare_work_function_eV": 4.46}, "fit": "2 cells of TiSi(210) on 9 of HfC(100), with [001] along [011], in 96.6 Å² and 170 atoms; the film is strained by +0.9% and −1.5% in the plane and +0.4% along its normal", "values": {"work_of_separation_J_per_m2": 1.95, "shortest_distance_across_A": 1.92, "contact_potential_eV": 0.28}, "standard_errors": {}, "definitions": {"work_of_separation_J_per_m2": "The energy to part the interface into two relaxed slabs, with the film still strained.", "shortest_distance_across_A": "The shortest distance between an atom of the substrate and one of the film.", "contact_potential_eV": "The film's work function less the substrate's, on the bare faces that join."}, "search": ["the learned potential PET-MAD, with D3's dispersion, relaxed 32 placings, and has a work of separation of 2.39 J/m² for this one", "HfC ends, before relaxing and in one cell of its face, in HfC, HfC at 2.3 Å", "TiSi ends, before relaxing and in one cell of its face, in Ti₂Si₂, Ti₂Si₂ at 0.7 Å, Ti₂Si₂ at 2.5 Å"], "other_endings": [], "bonding": "shortest distance across 1.92 Å (Si–C, the film's atom first); contacts within 1.17 times their covalent radii and 0.7 Å of both atoms' shortest: Si–C 3.1 per nm² at 1.92–2.00 Å, Ti–C 4.1 per nm² at 2.27–2.60 Å, Si–Hf 5.2 per nm² at 2.66–3.07 Å, Ti–Hf 8.3 per nm² at 2.79–3.19 Å", "structure": {"cell_A": [[9.826, 0.0, 0.0], [0.0, 9.826, 0.0], [0.0, 0.0, 35.84]], "symbols": "Hf C Hf C Hf C Hf C Hf C Hf C Hf C Hf C Hf C Hf C Hf C Hf C Hf C Hf C Hf C Hf C Hf C Hf C Hf C Hf C Hf C Hf C Hf C Hf C Hf C Hf C Hf C Hf C Hf C Hf C Hf C Hf C Hf C Hf C Hf C Hf C Hf C Hf C Hf C Hf C Hf C Hf C Hf C Hf C Hf C Si Si Ti Ti Ti Ti Si Si Si Si Ti Ti Ti Ti Si Si Si Si Ti Ti Ti Ti Si Si Si Si Ti Ti Ti Ti Si Si Si Si Ti Ti Ti Ti Si Si Si Si Ti Ti Ti Ti Si Si Si Si Ti Ti Ti Ti Si Si Si Si Ti Ti Ti Ti Si Si Si Si Ti Ti Ti Ti Si Si Si Si Ti Ti Ti Ti Si Si", "substrate_atoms": 90, "positions_from_the_learned_potential_A": [[9.83, 9.83, 7.04], [1.64, 1.63, 6.96], [1.64, 1.64, 9.3], [9.82, 9.82, 9.24], [0.0, 0.0, 11.57], [1.64, 1.64, 11.57], [1.64, 1.64, 13.89], [0.0, 0.0, 13.93], [9.78, 0.08, 16.14], [1.73, 1.7, 16.24], [9.83, 3.28, 7.04], [1.64, 4.91, 6.96], [1.64, 4.91, 9.3], [9.82, 3.27, 9.24], [-0.0, 3.28, 11.57], [1.64, 4.91, 11.57], [1.64, 4.94, 13.84], [0.02, 3.29, 13.94], [0.01, 3.26, 16.18], [1.59, 5.01, 16.67], [9.83, 6.55, 7.04], [1.64, 8.19, 6.96], [1.64, 8.19, 9.3], [9.82, 6.55, 9.24], [-0.0, 6.55, 11.57], [1.64, 8.19, 11.57], [1.63, 8.18, 13.92], [0.01, 6.55, 13.95], [9.71, 6.58, 16.21], [1.62, 8.18, 16.45], [3.27, 9.83, 7.04], [4.91, 1.63, 6.96], [4.91, 1.64, 9.3], [3.27, 9.82, 9.24], [3.28, -0.0, 11.57], [4.91, 1.64, 11.57], [4.92, 1.61, 13.81], [3.26, 9.8, 13.89], [3.31, 0.02, 16.08], [4.92, 1.62, 16.01], [3.27, 3.28, 7.04], [4.91, 4.91, 6.96], [4.91, 4.91, 9.3], [3.27, 3.27, 9.24], [3.28, 3.28, 11.57], [4.91, 4.91, 11.57], [4.89, 4.92, 13.83], [3.26, 3.29, 13.85], [3.36, 3.26, 16.01], [4.95, 4.85, 16.17], [3.27, 6.55, 7.04], [4.91, 8.19, 6.96], [4.91, 8.19, 9.3], [3.27, 6.55, 9.24], [3.28, 6.55, 11.57], [4.91, 8.19, 11.57], [4.9, 8.19, 13.84], [3.26, 6.55, 13.96], [3.39, 6.56, 16.24], [4.94, 8.17, 16.41], [6.55, 9.83, 7.04], [8.19, 1.63, 6.96], [8.19, 1.64, 9.3], [6.55, 9.82, 9.24], [6.55, -0.0, 11.57], [8.19, 1.64, 11.57], [8.19, 1.64, 13.86], [6.56, 9.8, 13.89], [6.56, 9.79, 16.14], [8.15, 1.71, 16.24], [6.55, 3.28, 7.04], [8.19, 4.91, 6.96], [8.19, 4.91, 9.3], [6.55, 3.27, 9.24], [6.55, 3.28, 11.57], [8.19, 4.91, 11.57], [8.22, 4.9, 13.85], [6.56, 3.27, 13.82], [6.5, 3.25, 15.97], [8.15, 4.91, 16.09], [6.55, 6.55, 7.04], [8.19, 8.19, 6.96], [8.19, 8.19, 9.3], [6.55, 6.55, 9.24], [6.55, 6.55, 11.57], [8.19, 8.19, 11.57], [8.19, 8.21, 13.86], [6.55, 6.55, 13.86], [6.54, 6.48, 15.98], [8.18, 8.2, 16.35], [9.01, 7.25, 28.88], [0.18, 2.34, 28.88], [0.3, 4.85, 28.45], [8.89, 9.77, 28.46], [6.47, 7.8, 28.01], [7.64, 2.89, 28.01], [7.62, 5.49, 28.14], [6.49, 0.57, 28.14], [8.94, 4.56, 26.29], [0.25, 9.47, 26.29], [0.26, 2.22, 26.21], [8.93, 7.13, 26.21], [6.44, 5.16, 25.68], [7.66, 0.25, 25.68], [7.54, 2.82, 25.51], [6.57, 7.73, 25.51], [8.99, 1.89, 23.89], [0.21, 6.8, 23.89], [0.27, 9.37, 23.75], [8.92, 4.46, 23.75], [6.46, 2.47, 23.24], [7.64, 7.39, 23.24], [7.59, 0.14, 23.19], [6.53, 5.05, 23.08], [8.99, 9.05, 21.47], [0.17, 4.11, 21.53], [0.27, 6.69, 21.35], [8.85, 1.79, 21.34], [6.43, 9.62, 21.08], [7.62, 4.69, 20.74], [7.57, 7.3, 20.74], [6.4, 2.34, 20.53], [8.95, 6.38, 19.07], [0.16, 1.38, 19.0], [0.23, 4.06, 19.08], [8.81, 8.87, 18.86], [6.39, 7.27, 18.55], [7.73, 2.08, 18.35], [7.72, 4.69, 17.96], [6.45, 9.79, 18.74], [4.1, 7.25, 28.88], [5.1, 2.34, 28.88], [5.21, 4.85, 28.45], [3.98, 9.77, 28.46], [1.56, 7.8, 28.01], [2.72, 2.89, 28.01], [2.71, 5.49, 28.14], [1.57, 0.57, 28.14], [4.03, 4.56, 26.29], [5.16, 9.47, 26.29], [5.17, 2.22, 26.21], [4.02, 7.13, 26.21], [1.53, 5.16, 25.68], [2.75, 0.25, 25.68], [2.63, 2.82, 25.51], [1.66, 7.73, 25.51], [4.08, 1.89, 23.89], [5.12, 6.8, 23.89], [5.19, 9.37, 23.75], [4.01, 4.46, 23.75], [1.55, 2.47, 23.24], [2.73, 7.39, 23.24], [2.64, 0.15, 23.1], [1.63, 5.06, 23.13], [4.05, 9.06, 21.45], [5.1, 4.11, 21.37], [5.19, 6.7, 21.33], [3.95, 1.8, 21.32], [1.53, 9.61, 20.78], [2.7, 4.7, 20.81], [2.66, 7.29, 20.73], [1.55, 2.36, 20.71], [4.01, 6.37, 19.03], [5.0, 1.66, 17.92], [5.2, 4.17, 18.65], [4.05, 8.97, 18.87], [1.52, 6.85, 18.57], [2.51, 1.89, 18.42], [2.59, 4.51, 18.26], [1.58, 9.28, 18.18]], "relaxed_positions_A": [[9.83, 9.83, 7.04], [1.64, 1.63, 6.96], [1.64, 1.64, 9.3], [9.82, 9.82, 9.24], [0.0, 0.0, 11.57], [1.64, 1.64, 11.57], [1.63, 1.63, 13.89], [-0.0, -0.01, 13.95], [9.8, -0.01, 16.21], [1.69, 1.66, 16.28], [9.83, 3.28, 7.04], [1.64, 4.91, 6.96], [1.64, 4.91, 9.3], [9.82, 3.27, 9.24], [0.0, 3.28, 11.57], [1.64, 4.91, 11.57], [1.64, 4.92, 13.89], [0.01, 3.27, 13.96], [0.01, 3.25, 16.23], [1.66, 4.92, 16.33], [9.83, 6.55, 7.04], [1.64, 8.19, 6.96], [1.64, 8.19, 9.3], [9.82, 6.55, 9.24], [0.0, 6.55, 11.57], [1.64, 8.19, 11.57], [1.64, 8.18, 13.92], [0.0, 6.54, 13.93], [9.76, 6.55, 16.17], [1.62, 8.08, 16.29], [3.27, 9.83, 7.04], [4.91, 1.63, 6.96], [4.91, 1.64, 9.3], [3.27, 9.82, 9.24], [3.28, 0.0, 11.57], [4.91, 1.64, 11.57], [4.91, 1.6, 13.85], [3.27, 9.8, 13.93], [3.27, -0.01, 16.19], [4.91, 1.59, 16.07], [3.27, 3.28, 7.04], [4.91, 4.91, 6.96], [4.91, 4.91, 9.3], [3.27, 3.27, 9.24], [3.28, 3.28, 11.57], [4.91, 4.91, 11.57], [4.9, 4.91, 13.84], [3.27, 3.28, 13.87], [3.32, 3.26, 16.07], [4.94, 4.84, 16.21], [3.27, 6.55, 7.04], [4.91, 8.19, 6.96], [4.91, 8.19, 9.3], [3.27, 6.55, 9.24], [3.28, 6.55, 11.57], [4.91, 8.19, 11.57], [4.91, 8.18, 13.86], [3.28, 6.55, 13.92], [3.36, 6.56, 16.2], [4.96, 8.16, 16.32], [6.55, 9.83, 7.04], [8.19, 1.63, 6.96], [8.19, 1.64, 9.3], [6.55, 9.82, 9.24], [6.55, 0.0, 11.57], [8.19, 1.64, 11.57], [8.2, 1.62, 13.88], [6.56, 9.81, 13.9], [6.56, 9.78, 16.18], [8.16, 1.69, 16.29], [6.55, 3.28, 7.04], [8.19, 4.91, 6.96], [8.19, 4.91, 9.3], [6.55, 3.27, 9.24], [6.55, 3.28, 11.57], [8.19, 4.91, 11.57], [8.21, 4.89, 13.86], [6.56, 3.26, 13.85], [6.51, 3.24, 16.01], [8.16, 4.91, 16.16], [6.55, 6.55, 7.04], [8.19, 8.19, 6.96], [8.19, 8.19, 9.3], [6.55, 6.55, 9.24], [6.55, 6.55, 11.57], [8.19, 8.19, 11.57], [8.19, 8.2, 13.86], [6.54, 6.55, 13.87], [6.54, 6.49, 16.03], [8.16, 8.18, 16.27], [8.97, 7.5, 29.06], [0.14, 2.58, 29.06], [0.25, 5.1, 28.63], [8.85, 10.01, 28.63], [6.43, 8.05, 28.18], [7.59, 3.14, 28.18], [7.58, 5.73, 28.31], [6.44, 0.82, 28.32], [8.9, 4.8, 26.46], [0.21, 9.72, 26.47], [0.21, 2.46, 26.38], [8.89, 7.38, 26.38], [6.4, 5.41, 25.86], [7.62, 0.49, 25.86], [7.49, 3.06, 25.68], [6.52, 7.98, 25.68], [8.94, 2.13, 24.06], [0.16, 7.04, 24.07], [0.23, 9.62, 23.93], [8.88, 4.7, 23.93], [6.42, 2.72, 23.42], [7.6, 7.63, 23.42], [7.54, 0.39, 23.35], [6.49, 5.29, 23.22], [8.93, 9.24, 21.67], [0.12, 4.34, 21.71], [0.23, 6.92, 21.51], [8.81, 2.01, 21.51], [6.4, 9.83, 21.21], [7.6, 4.89, 20.88], [7.54, 7.49, 20.87], [6.37, 2.55, 20.67], [8.95, 6.58, 19.13], [0.13, 1.66, 19.17], [0.14, 4.23, 19.26], [8.83, 9.13, 19.13], [6.36, 7.4, 18.66], [7.69, 2.17, 18.46], [7.67, 4.82, 18.04], [6.41, 9.88, 18.83], [4.06, 7.5, 29.06], [5.05, 2.58, 29.06], [5.17, 5.1, 28.63], [3.94, 10.01, 28.63], [1.51, 8.05, 28.18], [2.68, 3.14, 28.18], [2.66, 5.73, 28.31], [1.53, 0.82, 28.32], [3.99, 4.8, 26.46], [5.12, 9.72, 26.47], [5.13, 2.46, 26.38], [3.98, 7.38, 26.38], [1.48, 5.41, 25.86], [2.71, 0.49, 25.86], [2.58, 3.06, 25.68], [1.61, 7.98, 25.68], [4.03, 2.13, 24.06], [5.07, 7.04, 24.07], [5.14, 9.62, 23.93], [3.96, 4.7, 23.93], [1.5, 2.72, 23.42], [2.69, 7.63, 23.42], [2.61, 0.38, 23.29], [1.6, 5.31, 23.27], [4.02, 9.25, 21.65], [5.05, 4.32, 21.5], [5.14, 6.9, 21.47], [3.91, 2.0, 21.5], [1.47, 9.85, 21.05], [2.64, 4.93, 20.89], [2.61, 7.51, 20.84], [1.51, 2.6, 20.9], [3.94, 6.57, 19.07], [4.97, 1.75, 17.98], [5.1, 4.32, 18.63], [3.98, 9.19, 19.14], [1.49, 7.36, 18.56], [2.56, 2.22, 18.66], [2.39, 4.77, 18.19], [1.56, 9.77, 18.5]], "largest_force_eV_per_A": 0.064}, "notes_on_the_results": {"warnings": ["The joined cell has rearranged, moving an atom of Si in TiSi by 1.2 Å, and another search could end elsewhere."]}, "run_times": ["structure search with the learned potential PET-MAD and D3 (170 atoms): 236 s on 16 vCPUs (AMD EPYC).", "r²SCAN+rVV10 relaxation of a slab in our DFT code, 3 runs (80 to 170 atoms): 41 to 661 s each on 16 vCPUs (AMD EPYC).", "r²SCAN+rVV10 single point of a slab in our DFT code, 3 runs (80 to 170 atoms): 40 to 666 s each on 16 vCPUs (AMD EPYC, Intel Xeon)."]}